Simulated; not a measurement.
{"formula": "InZrTe2", "space_group": "R3m", "property": "relaxed structure and formation energy", "method": {"name": "r²SCAN+rVV10", "program": "our DFT code"}, "notes": ["A learned potential took the relaxation's first steps, and DFT finished it. No distortion of lower symmetry was looked for, except any that an order of spins or orbitals brings, so the crystal may be unstable against one.", "The values with spin–orbit coupling rest on a further run, with no atom moved. All the others leave it out.", "The hull is built from a list of measured and predicted phases of these elements, in the same method. Most of those were relaxed by a learned potential and then loosely by DFT, which in a few left the potential's cell as it was.", "In our tests the cohesive energies of 22 transition metals missed by 0.4 eV per atom on average, and a compound carries its elements' errors in proportion.", "The states at the Fermi level are averaged over about 0.1 eV.", "A label such as Te1 counts that element's sites, in the structure's order.", "The formation energy is relative to fcc In, ω-Zr (lower in r²SCAN+rVV10 than its usual form) and trigonal Te.", "Our list of phases has no other structure of this formula, so none was compared."], "values": {"formation_energy_eV_per_atom": -0.725, "energy_above_hull_meV_per_atom": 72, "cohesive_energy_eV_per_atom": 4.13, "band_gap_eV": 0.0, "states_at_fermi_level_per_eV_per_atom": 0.59, "unenhanced_sommerfeld_coefficient_mJ_per_K2_per_mol_of_atoms": 1.38, "density_g_per_cm3": 6.57, "volume_Å3_per_atom": 29.15, "magnetic_order": "none", "formation_energy_with_spin_orbit_eV_per_atom": -0.716, "band_gap_with_spin_orbit_eV": 0.0, "states_at_fermi_level_with_spin_orbit_per_eV_per_atom": 0.56, "dimensions_of_bonding": 3, "is_polar": true, "nearest_neighbours_Å": {"Zr–Te": 2.91, "In–Te": 3.32}, "neighbours": {"In": "6 Te (3 at 3.32 and 3 at 3.45 Å) [distorted InTe₆ trigonal prism]", "Zr": "6 Te (3 at 2.91 and 3 at 2.92 Å) [ZrTe₆ octahedron, angles 85 to 95°]", "Te1": "3 Zr at 2.91 Å and 3 In at 3.45 Å", "Te2": "3 Zr at 2.92 Å and 3 In at 3.32 Å"}, "shortest_distances_of_other_pairs_Å": {"In–In": 3.94, "Zr–Zr": 3.94}, "lowest_mixture_of_other_formulas": [{"formula": "ZrTe2", "space_group": "P-3m1", "share_of_atoms": 0.656, "formation_energy_eV_per_atom": -1.057, "structure_is_from": "the Materials Project"}, {"formula": "ZrIn6", "space_group": "P6_3/mmc", "share_of_atoms": 0.219, "formation_energy_eV_per_atom": -0.223, "structure_is_from": "our own calculations"}, {"formula": "InTe", "space_group": "R3m", "share_of_atoms": 0.125, "formation_energy_eV_per_atom": -0.439, "structure_is_by_analogy": true}], "energy_above_that_mixture_meV_per_atom": 72}, "structure": {"cell": {"a": 3.944, "c": 25.97}, "sites": [["In", "3a", 0, 0, 0], ["Zr", "3a", 0, 0, 0.1638], ["Te", "3a", 0, 0, 0.567], ["Te", "3a", 0, 0, 0.7598]], "relaxed_in": "r²SCAN+rVV10", "before_relaxation": {"source": "a calculated one from the Alexandria database", "space_group": "R3m", "cell": {"a": 3.953, "c": 26.439}, "sites": [["In", "3a", 0, 0, 0], ["Zr", "3a", 0, 0, 0.1638], ["Te", "3a", 0, 0, 0.5665], ["Te", "3a", 0, 0, 0.7604]]}}, "repeats": [{"of": "relaxation and ground state", "report": ["VASP relaxed InZrTe₂ again in r²SCAN+rVV10, from our DFT code's structure but with its own starting spins, with VASP's own PAW files and energies of the elements. Our DFT code's values are in brackets.", "It has space group R3m, with a = 3.951 Å (3.944 Å), c = 26.000 Å (25.970 Å), and no atom shifted by more than 0.003 Å within the cell.", "Formation energy: −0.723 eV per atom (−0.725).", "Volume: 29.29 Å³ per atom (29.15).", "Gap: 0.00 eV (0.00)."], "run_times": {"this_calculation": ["The learned potential PET-OMat, finite-difference Hessian to precondition DFT's relaxation, 2 runs (4 atoms): 8 s each on 4 vCPUs (Intel Xeon)."]}}], "notes_on_the_results": {"notes": ["Through its 6 Te, In shares a face with 1 Zr, edges with 6 In and 3 Zr, and corners with 9 Zr. Through its 6 Te, Zr shares a face with 1 In, edges with 3 In and 6 Zr, and corners with 9 In.", "No lower state came from starting with parallel or opposed spins."], "on_the_method": {"known_error": "On compounds with a large volume per atom in our tests, it missed measured formation enthalpies by 0.06 eV per atom and volumes by 1.7% on average. Its competing phases and elements may have used any of our builds. Put on one zero, their energies agreed within 0.13 meV per atom in nine of ten, but about one magnetic run in fifty ended in another state."}}, "run_times": {"relaxation_and_ground_state": ["The learned potential PET-MAD, first guess at the structure, which DFT may not use (4 atoms): 14 s on 4 vCPUs (AMD EPYC).", "Our DFT code, r²SCAN+rVV10 single point, 7 runs: from 11 s (4 atoms, 392 k-points, light settings) to 23 s (4 atoms, 338 k-points, spin-polarised, light settings) on 4 vCPUs (Intel Xeon), summing to 1.9 min.", "Our DFT code, r²SCAN+rVV10 single point (8 atoms, 196 k-points, spin-polarised, light settings): 18 s on 16 vCPUs (Intel Xeon).", "Our DFT code, r²SCAN+rVV10 relaxation (4 atoms, 392 k-points, 6 steps): 26 s on 4 vCPUs (Intel Xeon).", "Our DFT code, r²SCAN+rVV10 relaxation (4 atoms, 2,646 k-points, 5 steps): 24 s on 16 vCPUs (Intel Xeon).", "Our DFT code, r²SCAN+rVV10 single point with band energies (4 atoms, 400 k-points, bands at 276 k-points): 35 s on 4 vCPUs (Intel Xeon).", "Our DFT code, r²SCAN+rVV10 single point with density of states (4 atoms, 1,350 k-points): 15 s on 16 vCPUs (Intel Xeon).", "Our DFT code, r²SCAN+rVV10+SOC single point with density of states (4 atoms, 1,350 k-points): 36 s on 16 vCPUs (Intel Xeon).", "Together these used 38 vCPU-minutes."]}}